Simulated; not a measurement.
{"reaction": "SiH3Et → SiH2Et + H", "what": "Loss of H from ethylsilane as a radical, in the gas", "ligands": {"Et": "ethyl"}, "about": "Each species is calculated as one uncharged molecule in vacuum, in its lowest form found, whatever its form in a real solid, liquid or vapour. Molecules are chosen to fill series, and some have never been made.", "series": ["Loss of H from MH3Et as a radical, in the gas", "Loss of X from SiEtX3 as a radical, in the gas", "Loss of H from SiH3Z as a radical, in the gas", "Loss of H from SiHₙEt₄₋ₙ as a radical, in the gas"], "method": {"program": "The DFT code, in Gaussian basis sets, with all electrons and scalar relativity (X2C).", "structures": "Shapes, conformers and spins were searched with the learned potential OrbMol-v2. The lowest few of each spin were then relaxed in PBE0-D3(BJ), which also gave the harmonic vibrations. That used x2c-TZVPPall on C and H, and the energies' basis on other atoms.", "energies": "Single points on those structures, each with a search for lower electronic states, in x2c-TZVPPall (quadruple zeta from K on) with added diffuse functions, and with no counterpoise correction. Open shells are unrestricted, and so is a singlet where that lowers it. Each species has the spin that is lowest in ωB97M-V, which is the main method. ωB97M(2) is a double hybrid.", "CCSD(T)": "On restricted Hartree–Fock orbitals, in x2c-TZVPPall, plus MP2's change on going to x2c-QZVPPall with added diffuse functions. Hf to Hg instead have cc-pwCVTZ-PP and cc-pwCVQZ-PP, with core potentials. The valence is correlated, with any shells just under it, and the rest is frozen. It isn't extrapolated to a complete basis.", "thermal_terms": "An ideal gas at 1 bar, of rigid rotors with PBE0-D3(BJ)'s unscaled harmonic vibrations. The entropy of modes under about 100 cm⁻¹ is damped by Grimme's formula. Only one conformer counts, so entropies and free energies of floppy molecules are rough. All the methods share these terms, and the spin–orbit shift.", "charges_and_bond_orders": "Intrinsic charges and spin populations come from the DFT code's own form of intrinsic atomic orbitals, and bond orders are Wiberg–Mayer indices in similar orbitals.", "spin_orbit_coupling": "Only degenerate radicals' first-order lowering is counted, from their PBE0 orbitals, or for a free atom from the DFT code's built-in PBE atom."}, "check_against_measurements": "On 36 measured main-group bond enthalpies (nearly all to H, halogens or alkyls, and none of them to Ga or In), ωB97M-V is off by a mean of 10 kJ/mol (3.1%), and passes the marks that were set beforehand. Its changes between like molecules are 18% off, and 40 of the 40 clear ones have the right sign. The other methods' mean errors are PBE0-D3(BJ) 4.7% on 39, r²SCAN-D4 5.4% on 39, ωB97M(2) 3.3%, CCSD(T) 3.3% on 38. Cases that the two ωB97M functionals were probably fitted to don't count for those.", "check_of_the_search": "Of 139 random reactions that were searched again, with 2.5 times the effort and other random starts, 0 of 263 species and 2 of 32 saddles came out over 4 kJ/mol lower. The largest fall in a barrier was 41 kJ/mol (13%). The reaction enthalpies moved by a mean of 0.1 kJ/mol (0.04%). That leaves out 1 whose repeat hadn't ended.", "products_less_reactants": {"enthalpy_at_298_K_kJ_per_mol": {"ωB97M-V": 390.5, "PBE0-D3(BJ)": 367.3, "r²SCAN-D4": 368.7, "ωB97M(2)": 389.3, "CCSD(T)": 386.9}, "agreement": "The 5 values agree on its sign. They span 23 kJ/mol, or 6% of ωB97M-V's.", "its_parts_kJ_per_mol": {"ωB97M-V electronic energy": 409.5, "spin–orbit shift": 0.0, "PBE0-D3(BJ) zero-point energy": -24.9, "heating to 298 K": 5.9}, "PBE0-D3(BJ)_entropy_at_298_K_J_per_mol_K": 118, "ωB97M-V_Gibbs_energy_at_1_bar_kJ_per_mol": {"298 K": 355, "500 K": 330, "700 K": 305}, "D3(BJ)_dispersion's_part_of_PBE0's_value_kJ_per_mol": 0.6}, "the_broken_bond_in_PBE0-D3(BJ)": {"ligand": "H", "distances_Å": {"Si–H": 1.489}, "bond_order": 0.96, "relaxed_force_constant_N_per_m": 278, "ligand's_intrinsic_charge_e": -0.13, "ligand's_Bader_charge_e": -0.68, "electronic_energy_to_part_the_unrelaxed_fragments_kJ_per_mol": 386, "their_relaxation_afterwards_kJ_per_mol": {"the rest": -1, "the ligand": 0}}, "ceilings_on_the_rate": {"method": "A rough ceiling, as no path was searched: the equilibrium constant, times the rate at which the two products would rejoin if every collision of hard spheres 5 Å across did so, and at most kT/h. A barrier to rejoining, a change of spin or the need to line up makes the real rate lower, perhaps by powers of ten. It's the forward rate alone, in the high-pressure limit, so a small molecule at a reactor's pressure can be far slower, and a surface far faster. The rates aren't checked against measurements, and an error of 10 kJ/mol changes one 8-fold at 300 °C. The methods share their entropies, whose error can be tenfold too, and isn't in the spread.", "200 °C": {"log10_of_the_rate_per_s": {"ωB97M-V": -26.3, "PBE0-D3(BJ)": -23.7, "r²SCAN-D4": -23.9, "ωB97M(2)": -26.1, "CCSD(T)": -25.9}, "spread_across_methods_in_powers_of_ten": 2.6, "in_ωB97M-V": {"set_by": "the products' parting", "ΔH_kJ_per_mol": 393, "log10_of_the_prefactor_of_exp(−ΔH/RT)_per_s": 17.1}}, "300 °C": {"log10_of_the_rate_per_s": {"ωB97M-V": -18.7, "PBE0-D3(BJ)": -16.6, "r²SCAN-D4": -16.7, "ωB97M(2)": -18.6, "CCSD(T)": -18.4}, "spread_across_methods_in_powers_of_ten": 2.1, "in_ωB97M-V": {"set_by": "the products' parting", "ΔH_kJ_per_mol": 394, "log10_of_the_prefactor_of_exp(−ΔH/RT)_per_s": 17.2}}, "400 °C": {"log10_of_the_rate_per_s": {"ωB97M-V": -13.4, "PBE0-D3(BJ)": -11.6, "r²SCAN-D4": -11.7, "ωB97M(2)": -13.3, "CCSD(T)": -13.1}, "spread_across_methods_in_powers_of_ten": 1.8, "in_ωB97M-V": {"set_by": "the products' parting", "ΔH_kJ_per_mol": 395, "log10_of_the_prefactor_of_exp(−ΔH/RT)_per_s": 17.2}}}, "species": [{"species": "SiH3Et", "name": "ethylsilane", "formula": "C2H8Si", "spin": "singlet", "starts_relaxed": {"by the learned potential": 16, "by DFT, until clearly higher": 1}, "in_PBE0-D3(BJ)": {"bonds_to_the_centre": [{"ligand": "H", "count": 3, "distances_Å": {"Si–H": 1.488}, "bond_order": 0.96, "relaxed_force_constant_N_per_m": 279, "ligand's_intrinsic_charge_e": -0.12}, {"ligand": "Et", "count": 1, "distances_Å": {"Si–C": 1.876}, "bond_order": 0.94, "relaxed_force_constant_N_per_m": 280, "ligand's_intrinsic_charge_e": -0.25}], "angles_degrees": {"C–Si–H": [110, 111], "H–Si–H": [108]}, "centre's_charge_e": {"intrinsic": 0.64, "Bader": 2.71}, "dipole_moment_D": 0.91, "highest_filled_level_eV": -8.52, "orbital_gap_eV": 8.33, "zero_point_energy_kJ_per_mol": 235.7, "entropy_at_298_K_J_per_mol_K": 298, "strongest_harmonic_infrared_bands_[cm⁻¹,km/mol]": [[927, 214], [947, 87], [2207, 324], [3044, 42], [3115, 53]], "atoms_Å": "Si 0.000 0.000 0.000; H -0.022 -1.481 0.143; H -0.928 0.381 -1.100; H 1.374 0.415 -0.393; C -0.495 2.368 1.500; C -0.503 0.845 1.597; H 0.498 2.746 1.245; H -0.791 2.833 2.443; H -1.184 2.722 0.729; H -1.497 0.484 1.876; H 0.174 0.509 2.389"}}, {"species": "SiH2Et", "name": "ethyldihydridosilicon", "formula": "C2H7Si", "spin": "doublet", "⟨S²⟩_in_ωB97M-V": 0.751, "starts_relaxed": {"by the learned potential": 24, "by DFT, until clearly higher": 2}, "in_PBE0-D3(BJ)": {"bonds_to_the_centre": [{"ligand": "H", "count": 2, "distances_Å": {"Si–H": 1.492}, "bond_order": 0.96, "relaxed_force_constant_N_per_m": 271, "ligand's_intrinsic_charge_e": -0.12}, {"ligand": "Et", "count": 1, "distances_Å": {"Si–C": 1.881}, "bond_order": 0.95, "relaxed_force_constant_N_per_m": 267, "ligand's_intrinsic_charge_e": -0.23}], "angles_degrees": {"C–Si–H": [111], "H–Si–H": [109]}, "centre's_charge_e": {"intrinsic": 0.47, "Bader": 2.01}, "centre's_intrinsic_spin_population": 0.97, "dipole_moment_D": 1.05, "highest_filled_level_eV": -5.88, "orbital_gap_eV": 3.75, "zero_point_energy_kJ_per_mol": 210.8, "entropy_at_298_K_J_per_mol_K": 302, "strongest_harmonic_infrared_bands_[cm⁻¹,km/mol]": [[643, 36], [920, 73], [1036, 35], [2170, 77], [2192, 132]], "atoms_Å": "Si 0.000 0.000 0.000; H 0.449 1.362 0.411; H 0.218 -0.161 -1.467; C 2.409 -1.313 0.768; C 0.895 -1.338 0.975; H 2.670 -1.462 -0.282; H 2.838 -0.358 1.079; H 2.900 -2.100 1.346; H 0.484 -2.308 0.681; H 0.651 -1.211 2.033"}}, {"species": "H", "name": "hydrogen atom", "formula": "H", "smiles": "[H]", "spin": "doublet", "⟨S²⟩_in_ωB97M-V": 0.75}], "run_times": ["search over shapes, conformers and spins, with the learned potential OrbMol-v2, 2 runs (10 to 11 atoms): 23 to 28 s each on 4 vCPUs (AMD EPYC).", "PBE0-D3(BJ) relaxations and vibrations, in the DFT code, 3 runs (1 to 11 atoms): 4 to 60 s each on 4 vCPUs (AMD EPYC, Intel Xeon).", "single points in four functionals, with PBE0's charges and bond orders, in the DFT code, 3 runs (1 to 11 atoms): 7 to 37 s each on 4 vCPUs (AMD EPYC, Intel Xeon).", "CCSD(T) in a triple-zeta basis, and MP2 in a quadruple-zeta one, in the DFT code, 2 runs (10 to 11 atoms): 12 to 35 s each on 8 vCPUs (AMD EPYC).", "CCSD(T) in a triple-zeta basis, and MP2 in a quadruple-zeta one, in the DFT code (1 atoms): 2 s on 4 vCPUs (AMD EPYC).", "PBE0-D3(BJ) single points of the two unrelaxed fragments, in the DFT code (10 atoms): 4 s on 4 vCPUs (AMD EPYC)."]}